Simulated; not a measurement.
{"formula": "Sr3Mn2TiO9", "space_group": "P-3m1", "property": "effective masses", "method": {"name": "r²SCAN+U without spin–orbit coupling or phonons, as the bare bands' conductivity masses, averaged over each edge's carriers at 300 K", "program": "The DFT code and BoltzTraP2 26.3.1", "known_error": "We have no test on magnets, whose masses depend strongly on the functional and the U."}, "notes": ["A carrier's mass is the harmonic mean over directions.", "The distance to the next band is the least at one k-point, among the states within 0.1 eV of the edge.", "The moments are held in their order, which a real crystal may have lost at 300 K. Another order, even of nearly the same energy, can halve or double a heavy mass.", "These masses can depend strongly on the U, and with the same U two codes differed by a quarter in one of our tests. Real carriers in such a crystal may hop as small polarons, which are left out.", "The remaining notes are on the crystal's structure and ground state.", "In our tests on oxides, the gap in r²SCAN with a U missed measured ones by 0.5 eV on average, and was about as often too wide as too narrow.", "r²SCAN+U can choose the wrong magnetic order, or give one to a crystal that really has none."], "caution": "Some of these results are doubtful; see the notes after them.", "structure": {"cell": {"a": 5.42, "c": 6.64}, "sites": [["Sr", "1a", 0, 0, 0], ["Sr", "2d", "1/3", "2/3", 0.3279], ["Mn", "2d", "1/3", "2/3", 0.8353], ["Ti", "1b", 0, 0, 0.5], ["O", "3e", 0.5, 0, 0], ["O", "6i", 0.1694, 0.8306, 0.6698]], "relaxed_in": "r²SCAN+U (U = 1.7 eV on Mn and 1.4 eV on Ti)", "starting_structure": "a calculated one from the Alexandria database"}, "values": {"electron_mass_mₑ": 0.61, "electron_density_of_states_mass_mₑ": 4.2, "effective_density_of_conduction_states_at_300_K_per_cm3": 2.2e+20, "conduction_bottom_at": "Γ", "distance_to_the_next_conduction_band_of_its_spin_eV": 0.0, "hole_mass_mₑ": 1.9, "hole_masses_by_direction_mₑ": {"in the ab plane": 1.9, "along c": 1.9}, "hole_density_of_states_mass_mₑ": 4.7, "effective_density_of_valence_states_at_300_K_per_cm3": 2.5e+20, "valence_top_at": "A", "distance_to_the_next_valence_band_of_its_spin_eV": 0.0}, "ground_state": {"method": "r²SCAN+U", "program": "dft", "energy_above_hull_meV_per_atom": 11, "magnetic_order": "antiferromagnetic"}, "notes_on_the_results": {"notes": ["Two bands of one spin meet at the conduction bottom.", "The gap of these bands, 1.64 eV, is well under HSE06's, 2.76, but HSE06 can overstate the gaps of such compounds, so either may be the nearer."]}, "run_times": {"this_property": ["r²SCAN+U single point with band energies, 7 runs (15 atoms, 288 k-points, spin-polarised): from 13 s (bands at 22 k-points) to 49 s (bands at 320 k-points) on 16 vCPUs (AMD EPYC), summing to 3.6 min.", "BoltzTraP2, band interpolation and Boltzmann transport (15 atoms, 14 bands, 582 irreducible k-points): 58 s on 4 vCPUs (AMD EPYC).", "Together these used 61 vCPU-minutes."]}}